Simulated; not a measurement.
{"formula": "Ag3GeF8", "space_group": "C222", "property": "orbital make-up of the electronic states", "method": {"name": "r²SCAN, with Löwdin's projections of the states", "program": "our DFT code", "known_error": "In our tests on 61 crystals, our DFT code and VASP agreed within 0.05 eV on a centre and 1 point on a share nine times in ten, but another choice of orbitals often changes a share by 10 to 60% of itself, and typically moves a centre by 0.1 eV, or by 0.3 for an early metal's d and 0.7 for a metal's p."}, "notes": ["Our DFT code projects the states on free atoms' orbitals, made orthogonal by Löwdin's method, and our own script averages over energy, so counts and shares are approximate.", "A shell's centre is the mean energy of the middle 80% of its filled states, over all its element's atoms, and its marks are the means around their 10% and 90% points. Its count includes its share of the bonds, so a formally empty shell has one too.", "What a shell has below the lowest energy that is counted, as in the 2s bands of N, O and F, is left out, so its count can be short.", "Energies are from the Fermi level, and states are counted down to −12 eV, or −17 for Ge 4s. A shell may have gaps between its marks, so its centre is a mean and needn't be a level. Weight in a distant band can pull a mark far out, and the centre too.", "Densities of states are of both spins, and are converged to about 5%, except beside narrow peaks and in dips. Those at the Fermi level are averaged over about 0.1 eV, so beside a steep edge they take in its tail.", "The rest of the states lies in shells that aren't named, such as most elements' outer s, or in no orbital, as between the atoms. Most metals' empty p shells aren't projected on, so their neighbours' counts and shares take in part of that weight.", "The remaining notes are on the crystal's structure and ground state.", "Without a U, r²SCAN can turn an insulating oxide or halide with moments into a metal.", "r²SCAN can give a metal moments that are too large, or that the real one lacks, and can choose the wrong order."], "caution": "The crystal's structure or ground state is in some doubt; see the notes after the results.", "values": {"filled_shells": {"Ag 4d": {"electrons_per_atom": 9.7, "centre_eV": -1.85, "lower_mark_eV": -4.1, "upper_mark_eV": -0.9}, "Ge 4s": {"electrons_per_atom": 0.5, "centre_eV": -9.19, "lower_mark_eV": -9.3, "upper_mark_eV": -9.1}, "Ge 4p": {"electrons_per_atom": 0.7, "centre_eV": -6.54, "lower_mark_eV": -6.7, "upper_mark_eV": -5.1}, "F 2p": {"electrons_per_atom": 5.6, "centre_eV": -4.46, "lower_mark_eV": -6.4, "upper_mark_eV": -2.5}}, "states_at_the_fermi_level_per_eV_per_atom": 0.44, "mean_states_per_eV_per_atom_in_ranges_from_the_fermi_level": {"−1.5 to 0 eV": 0.64, "−0.3 to 0 eV": 0.32, "0 to 0.3 eV": 0.24, "0 to 1.5 eV": 0.056}, "shares_at_the_fermi_level_percent": {"Ag 4d": 67, "F 2p": 29, "the rest": 4}, "states_at_the_fermi_level_per_eV_per_atom_of_its_element": {"Ag 4d": 1.17, "Ge 4s": 0.002, "Ge 4p": 0.003, "F 2p": 0.19}}, "structure": {"cell": {"a": 5.557, "b": 10.67, "c": 6.798}, "sites": [["Ag", "2a", 0, 0, 0], ["Ag", "4k", 0.25, 0.25, 0.7567], ["Ge", "2d", 0, 0, 0.5], ["F", "4g", 0, 0.202, 0], ["F", "4h", 0, 0.1726, 0.5], ["F", "8l", 0.2267, 0.0054, 0.6876]], "relaxed_in": "r²SCAN", "starting_structure": "a calculated one from the Alexandria database"}, "ground_state": {"method": "r²SCAN", "program": "our DFT code", "energy_above_hull_meV_per_atom": 61, "magnetic_order": "ferromagnetic", "kind_of_order_is_decided_in_this_method": false}, "notes_on_the_results": {"notes": ["Within 1.5 eV of the Fermi level the density of states, per eV and atom and averaged over about 0.1 eV, is highest (1.84) at −1.40 eV. It stays above half of that from −2.18 to −1.18 eV, which reaches beyond those 1.5 eV. Within 1.5 eV of the Fermi level it is lowest (0.000) at +1.40 eV.", "The remaining notes are on the crystal's structure and ground state.", "The magnetic order is undecided, since the lowest states are too close to rank with confidence.", "The ground state's Fermi level lies about 0.5 eV below a gap of about 1.8 eV, with 1 hole between them for every 12 atoms."]}, "run_times": {"this_property": ["Our DFT code, r²SCAN single point with density of states (12 atoms, 294 k-points, 1,690-point k-mesh for the density of states, spin-polarised): 1.7 min on 16 vCPUs (AMD EPYC)."]}}